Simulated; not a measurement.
{"formula": "Hf7ZrO16", "space_group": "P1", "property": "point defect", "of": {"defect": "interstitial O"}, "method": {"name": "HSE06 supercell at one k-point, with the atoms held where r²SCAN left them after a search in PBEsol, and corrected for its size", "program": "VASP 6.6.1, with our DFT code for the band gap and the permittivities, and pydefect 0.10.1 for the correction", "known_error": "This sort of defect wasn't checked systematically, but donors' levels deeper than 0.1 eV were 0.3 eV from measured ones on average, and anion vacancies' 0.5 eV."}, "notes": ["Charges from +2 to −2 were calculated, in a supercell of 96 atoms whose images lie 10.1 Å apart. There, at one mean-value k-point, away from Γ, VASP relaxed 16 defect structures with PBEsol, and then, with r²SCAN, the best at each charge that the defect held. A relaxation stops, often at its first step in the second functional, once it is predicted to gain under 4 meV more in the first or 8 meV in the second, and that gain is counted. One that runs out of steps may have up to 50 meV left. The size correction (after Kumagai and Oba) uses a static permittivity of 20 to 24 by axis.", "Each charge's spin was chosen in PBEsol, at a k-point that splits degenerate levels, so a higher one may be the true one. Only its likeliest places were calculated, so a lower one may have been missed. Only the nearest neighbours are listed, so longer bonds may be left out.", "The remaining notes are on the crystal's structure and ground state.", "The gap in r²SCAN is typically 20 to 30% too narrow, by our tests."], "caution": "Some of these results are doubtful; see the notes after them.", "values": {"host_band_gap_eV": 5.91, "stable_charges": [1, 0, -2], "further_charges_may_be_stable": true, "transition_levels": [{"charges": "+1/0", "above_valence_band_eV": 0.65, "below_conduction_band_eV": 5.26}, {"charges": "0/-2", "above_valence_band_eV": 2.3, "below_conduction_band_eV": 3.61}]}, "structure": {"cell": {"a": 7.137, "b": 7.146, "c": 7.276, "alpha": 119.25, "beta": 119.16, "gamma": 90.33}, "sites": [["Hf", "1a", 0, 0, 0], ["Hf", "1a", 0.0167, 0.0165, 0.4999], ["Hf", "1a", 0.0326, 0.5323, 0.5653], ["Hf", "1a", 0.0493, 0.5493, 0.065], ["Hf", "1a", 0.4997, 0.4991, 0.0001], ["Hf", "1a", 0.5324, 0.0313, 0.5646], ["Hf", "1a", 0.5497, 0.0486, 0.0646], ["Zr", "1a", 0.5174, 0.5161, 0.5013], ["O", "1a", 0.0004, 0.8604, 0.6645], ["O", "1a", 0.1216, 0.3709, 0.7642], ["O", "1a", 0.1782, 0.928, 0.3012], ["O", "1a", 0.1861, 0.5481, 0.398], ["O", "1a", 0.3207, 0.1787, 0.1639], ["O", "1a", 0.3693, 0.7268, 0.8975], ["O", "1a", 0.389, 0.1384, 0.8005], ["O", "1a", 0.4096, 0.6602, 0.2634], ["O", "1a", 0.5011, 0.359, 0.6654], ["O", "1a", 0.6224, 0.8726, 0.7653], ["O", "1a", 0.6784, 0.4272, 0.2992], ["O", "1a", 0.6877, 0.0481, 0.3991], ["O", "1a", 0.8202, 0.6811, 0.1643], ["O", "1a", 0.8688, 0.2279, 0.8988], ["O", "1a", 0.8918, 0.6402, 0.802], ["O", "1a", 0.9104, 0.1598, 0.2646]], "relaxed_in": "r²SCAN", "starting_structure": "an ordered model of a disordered alloy, made by putting other elements into a structure from the Materials Project or the Crystallography Open Database and relaxing it with the learned potential PET-OMat"}, "ground_state": {"method": "r²SCAN", "program": "our DFT code", "energy_above_hull_meV_per_atom": 20, "magnetic_order": "none"}, "notes_on_the_results": {"notes": ["VASP then ran HSE06 on five of the defect's structures and on the perfect cell, with the atoms held. Those are the states that were stable in r²SCAN or might become so, and the hybrid hasn't tested any other charge. The valence-band top is the perfect cell's highest level, moved by r²SCAN's step from its k-point to the true top, and the gap of 5.9 eV is HSE06's by our DFT code. These values leave out spin–orbit coupling, which narrows the ground state's gap by 0.04 eV.", "The study in r²SCAN has these doubts. At a charge of +2, but for the move of the valence-band top to HSE06's, holes are bound hardly more deeply than in the perfect crystal, if at all, and may lie on the host. So that charge isn't counted. Whether a charge more positive than +1 is stable isn't known, since that turns on an energy that this method can't give. The hybrid ran only on its structures, so a level beside a charge of +2 isn't settled here either.", "As the Fermi level rises through the gap, the defect's charge goes from +1 to 0, then −2. (+1/0) lies 0.65 eV above the valence-band top and 5.26 eV below the conduction-band bottom. (0/−2) lies 2.30 eV above the valence-band top and 3.61 eV below the conduction-band bottom. It takes more than one electron at once (negative U), and there the charge −1 lies 0.55 eV higher.", "Counting from the valence-band top, the study from r²SCAN's energies, in the same gap, has (+2/+1) at 0.12 eV; (+1/0) at 0.83 eV; (0/−2) at 2.18 eV. Not all of that study's levels are settled.", "At a charge of −2, it has 2 Hf at 2.07 Å, 1 Zr at 2.08 Å and 4 O at 2.28 to 2.43 Å, and one O atom has moved 1.0 Å away from it. At a charge of 0, it has 1 O at 1.48 Å, and one O atom has moved 0.8 Å away from it. At a charge of +1, with one unpaired electron and 72% of the atoms' spin on two O, it has 1 O at 1.40 Å, and one O atom has moved 0.8 Å away from it.", "At a charge of +1, HSE06 leaves a force of 2.3 eV/Å, net of any in the perfect cell, on an atom, so that state might gain up to some tenths of an eV by relaxing.", "HSE06 often makes so wide a gap too narrow, by a few tenths of an eV or, in the widest, by over 2 eV, so levels may lie further from one edge or both than is given, and one just inside the true gap may be missed."]}, "run_times": {"this_property": ["Our DFT code, r²SCAN single point (24 atoms, 48 k-points): 9 s on 16 vCPUs (AMD EPYC).", "Our DFT code, HSE06 single point with band energies (24 atoms, 3×3×3 k-mesh, bands at 3 k-points): 2.9 min on 16 vCPUs (AMD EPYC).", "Our DFT code, r²SCAN single point with band energies (24 atoms, 4×4×4 k-mesh, bands at 4 k-points): 17 s on 16 vCPUs (AMD EPYC).", "Our DFT code, r²SCAN DFPT Γ-point phonons, permittivity and Born charges with their ground state (24 atoms, 48 k-points, 48-point k-mesh for the density and further k-points of its own for the field's response): 2.4 min on 16 vCPUs (AMD EPYC).", "pydefect, finite-size charge corrections, 19 runs: 2 to 3 s each on 4 vCPUs, summing to 41 s.", "Its runs, timed or not, include those on the perfect crystal, and the semilocal search for the defect's structures."]}}